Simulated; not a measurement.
{"material": "amorphous SiO₂/largely crystalline HfO₂ with an oxide layer of Po", "family": "dipole layers between amorphous silica and largely crystalline hafnia", "design": {"dopant": "Po", "codopant": null, "share": 50}, "added_cations_1e14_per_cm2": {"Po": 7.26}, "method": "Learned potentials made this structure. NEP89 quenched the two films, and PET-MAD relaxed them, and then, with every mass set to 25 u, melted the middle of the stack at 5000 K, held it at 3200 K for 4.5 ps, cooled it to 1400 K in 9 ps and then to 100 K, and relaxed it. r²SCAN at 500 eV (PAW, Γ point, dipole correction) then relaxed it for up to 12 steps, towards 0.12 eV/Å. Atoms tagged 0 stayed where the potentials put them, and those tagged 2 moved as one body. The undoped stacks' and crystalline oxides' values were calculated beforehand in the DFT code, with the same PAW files. A threshold shift is the vacuum step of a blank, which is the same stack with a layer of HfO₂, less this stack's.", "check_against_measurements": "This method missed its check: for six elements, differences between mean shifts were 0.32 V off, where 0.25 was allowed and predicting no change gives 0.44. That supports a large change's direction, and not its size. The other quantities are unchecked. No measured shift was compared for Po.", "limits": "There is no silicon channel, gate metal or fixed charge, and the layer was put at the interface by hand. The potentials have no explicit long-range electrostatics. PET-MAD's energies favour large dipoles more than r²SCAN's do, so it probably exaggerates differences between layers. The slab's free faces can set its gap. The melt's height is fixed by an assumed volume for each oxide, which the added thickness mostly repeats.", "note": "This is one small glass. Its step scatters from glass to glass by 0.6 to 1.2 V, depending on the layer, so only the mean of many is a prediction. A state's shares are as the DFT code divides it among the atoms, and another division would give other shares.", "zero_of_the_shifts": "The blank only adds HfO₂ to HfO₂, which should shift nothing, yet its vacuum step lies 0.26 ± 0.05 V from that of the stack with no layer, for an unknown cause. So the zero of these shifts is unsure by about that much, and those from the blank were mostly more negative than the measured ones.", "threshold_shift_of_all_cells_V": {"mean": -0.785, "standard_error": 0.059, "cells": 126, "mean_from_the_stack_with_no_layer": -0.517}, "r2SCAN": {"vacuum_step_hafnia_less_silica_eV": -0.447, "slab_gap_eV": 2.28, "highest_filled_state_shares": {"O": 0.95, "Si": 0.0, "Hf": 0.05, "Po": 0.0}, "lowest_empty_state_shares": {"O": 0.46, "Si": 0.0, "Hf": 0.05, "Po": 0.49}, "threshold_shift_V": -0.942, "largest_force_left_eV_per_angstrom": 0.295, "dopants": {"Po": {"effective_coordination_number": 3.56, "oxygen_bond_angstrom": 2.07, "share_of_its_oxygens_on_Si": 0.28, "share_of_its_oxygens_on_Hf": 0.6}}, "Si_O_Si_bridges": 40, "oxygens_on_one_Si": 16, "O_O_bonds": 0}, "structure_from_the_learned_potentials": {"cell_angstrom": [10.5, 10.5, 30.0], "elements": "O O O Si O O Si Si O O O O O O Si O O Si Si O O O Si O O Si Si Si Si O O O Si Si O O O O O O O O O Si O Si O O O O O O Si Si Si O Si O Si O Si O O Si O Si Si O O O O O O O Hf O O O Hf O O O Hf O O O O Hf Hf Hf O Hf Hf Hf O Hf Hf O Hf O Hf Hf O O O Hf Hf O O O O O Hf O O O Hf O O O Hf Hf O Hf O Hf Hf O O O O O O O O O Hf O O O O O O O O O O Po Po O O O Po Po O Po Po O O Po O O O O O O Po O", "tags": "001010111011001110000110000011110101011110001100110011000111111100001100212122211211121222112121112111212212211112122212222121111112221122221212111111111111111111111111", "positions_angstrom": [[1.993, 1.491, 8.976], [4.124, 2.274, 7.579], [2.692, 7.1, 11.336], [9.264, 4.665, 6.054], [8.46, 8.918, 10.14], [5.684, 2.677, 5.547], [4.79, 9.578, 9.575], [3.81, 3.88, 11.393], [9.316, 2.253, 12.22], [8.797, 4.752, 7.609], [8.288, 10.334, 15.699], [0.9, 5.805, 9.886], [2.145, 7.383, 8.039], [10.11, 0.345, 8.731], [6.545, 5.003, 10.791], [0.282, 10.212, 19.448], [3.643, 3.297, 9.885], [0.971, 0.713, 7.968], [4.201, 2.12, 5.973], [4.209, 0.537, 5.611], [8.827, 8.846, 6.064], [4.47, 9.456, 12.954], [8.649, 10.365, 9.343], [0.707, 1.694, 6.686], [6.186, 9.282, 6.044], [2.077, 8.446, 6.806], [9.853, 7.606, 6.374], [4.667, 9.713, 6.432], [5.72, 10.182, 12.212], [1.67, 9.307, 12.369], [7.199, 3.647, 11.482], [6.657, 4.699, 9.197], [0.854, 7.152, 9.004], [8.358, 2.551, 10.974], [7.365, 2.613, 7.678], [5.002, 5.038, 11.296], [4.688, 10.034, 8.02], [3.288, 9.294, 10.111], [0.841, 8.393, 10.068], [0.369, 8.417, 14.688], [8.065, 1.044, 10.327], [10.065, 7.369, 8.0], [2.804, 2.816, 5.4], [7.881, 3.848, 8.596], [5.359, 0.145, 10.668], [1.176, 9.593, 13.886], [1.689, 9.894, 7.411], [1.978, 3.761, 7.677], [0.542, 6.225, 12.556], [7.232, 6.493, 11.019], [3.549, 8.567, 6.131], [7.71, 10.076, 8.067], [5.45, 2.003, 19.72], [1.556, 5.882, 11.389], [2.926, 2.761, 8.546], [8.186, 3.61, 5.381], [1.425, 3.113, 6.292], [5.823, 8.297, 9.71], [6.829, 7.652, 17.778], [8.201, 2.491, 14.696], [7.131, 8.114, 10.692], [0.173, 0.38, 13.737], [6.8, 8.895, 12.094], [2.144, 8.62, 11.006], [9.304, 6.249, 5.638], [7.235, 2.443, 6.056], [7.643, 9.903, 6.457], [7.726, 0.898, 5.765], [8.952, 3.357, 9.706], [2.364, 4.541, 11.709], [0.268, 4.088, 5.721], [0.856, 7.983, 5.823], [8.407, 4.906, 24.566], [7.669, 4.852, 19.294], [1.862, 3.153, 24.19], [2.766, 7.401, 14.337], [8.404, 1.407, 24.562], [0.391, 10.154, 22.805], [9.777, 8.403, 23.091], [8.434, 10.286, 18.229], [5.323, 7.416, 15.132], [0.389, 3.155, 22.803], [3.152, 6.695, 20.529], [4.573, 8.144, 20.917], [9.608, 4.882, 21.032], [3.114, 10.161, 22.607], [1.755, 8.091, 20.767], [1.863, 10.154, 24.192], [1.863, 6.653, 24.186], [7.114, 6.654, 24.194], [9.818, 2.974, 18.72], [1.909, 10.006, 20.648], [4.529, 8.406, 23.088], [8.733, 10.131, 20.373], [3.157, 8.406, 24.558], [0.862, 6.3, 14.526], [6.258, 4.371, 17.808], [3.373, 8.514, 16.804], [7.11, 3.153, 24.191], [5.255, 0.389, 15.784], [8.629, 3.242, 20.395], [1.403, 5.435, 18.286], [0.714, 1.405, 24.618], [3.131, 6.436, 18.469], [3.157, 4.903, 24.557], [9.777, 1.404, 23.091], [5.242, 9.42, 19.547], [5.966, 8.408, 24.619], [5.639, 3.153, 22.8], [3.917, 5.26, 14.271], [0.664, 1.862, 16.03], [7.352, 7.628, 19.308], [3.067, 3.449, 20.389], [3.116, 6.656, 22.602], [3.291, 9.986, 19.305], [5.642, 6.656, 22.804], [4.524, 1.403, 23.091], [0.716, 4.907, 24.616], [0.59, 4.136, 14.49], [8.365, 10.154, 22.607], [7.112, 10.154, 24.191], [9.775, 4.904, 23.091], [8.407, 8.404, 24.564], [3.877, 6.524, 16.314], [0.716, 8.401, 24.617], [8.866, 6.525, 20.128], [6.788, 0.617, 17.048], [10.216, 6.429, 18.684], [3.298, 2.49, 15.365], [2.395, 10.355, 14.689], [2.06, 3.491, 18.376], [8.364, 6.654, 22.608], [0.392, 6.654, 22.797], [5.965, 4.904, 24.615], [4.424, 1.643, 20.923], [1.778, 1.764, 20.336], [4.528, 4.904, 23.086], [5.963, 1.404, 24.617], [3.11, 3.15, 22.604], [3.156, 1.406, 24.566], [4.286, 4.982, 21.027], [8.361, 3.158, 22.607], [9.436, 8.351, 20.955], [5.643, 10.155, 22.798], [6.957, 2.516, 17.324], [5.377, 0.832, 18.58], [9.437, 1.417, 20.994], [1.517, 2.31, 14.274], [8.5, 0.839, 13.581], [6.024, 9.072, 17.691], [8.11, 7.706, 16.759], [1.826, 5.092, 20.314], [4.522, 7.338, 13.317], [4.896, 3.546, 14.638], [5.749, 6.478, 17.602], [9.164, 4.031, 15.873], [0.884, 1.752, 18.416], [9.565, 5.948, 15.268], [1.83, 5.895, 16.333], [9.513, 9.153, 16.807], [6.936, 2.308, 20.159], [4.619, 4.525, 16.572], [6.406, 0.925, 12.973], [4.108, 2.902, 12.628], [6.78, 10.13, 20.429], [7.305, 4.78, 16.107], [3.41, 10.454, 16.508], [4.758, 3.328, 19.056]]}, "structure_after_r2SCAN": {"cell_angstrom": [10.5, 10.5, 30.0], "elements": "O O O Si O O Si Si O O O O O O Si O O Si Si O O O Si O O Si Si Si Si O O O Si Si O O O O O O O O O Si O Si O O O O O O Si Si Si O Si O Si O Si O O Si O Si Si O O O O O O O Hf O O O Hf O O O Hf O O O O Hf Hf Hf O Hf Hf Hf O Hf Hf O Hf O Hf Hf O O O Hf Hf O O O O O Hf O O O Hf O O O Hf Hf O Hf O Hf Hf O O O O O O O O O Hf O O O O O O O O O O Po Po O O O Po Po O Po Po O O Po O O O O O O Po O", "tags": "001010111011001110000110000011110101011110001100110011000111111100001100212122211211121222112121112111212212211112122212222121111112221122221212111111111111111111111111", "positions_angstrom": [[1.993, 1.491, 8.976], [4.124, 2.274, 7.579], [2.709, 7.086, 11.318], [9.264, 4.665, 6.054], [8.481, 8.905, 10.125], [5.684, 2.677, 5.547], [4.813, 9.578, 9.576], [3.835, 3.855, 11.397], [9.402, 2.237, 12.185], [8.797, 4.752, 7.609], [8.442, 10.297, 15.648], [0.893, 5.812, 9.898], [2.145, 7.383, 8.039], [10.11, 0.345, 8.731], [6.577, 4.988, 10.809], [0.63, 10.411, 19.457], [3.661, 3.282, 9.884], [0.971, 0.713, 7.968], [4.201, 2.12, 5.973], [4.209, 0.537, 5.611], [8.827, 8.846, 6.064], [4.549, 9.491, 13.001], [8.657, 10.358, 9.337], [0.707, 1.694, 6.686], [6.186, 9.282, 6.044], [2.077, 8.446, 6.806], [9.853, 7.606, 6.374], [4.667, 9.713, 6.432], [5.786, 10.19, 12.217], [1.744, 9.295, 12.394], [7.265, 3.649, 11.499], [6.664, 4.69, 9.215], [0.854, 7.152, 9.004], [8.408, 2.542, 10.969], [7.365, 2.613, 7.678], [5.038, 5.008, 11.319], [4.688, 10.034, 8.02], [3.319, 9.288, 10.129], [0.859, 8.398, 10.073], [0.473, 8.383, 14.766], [8.089, 1.031, 10.339], [10.065, 7.369, 8.0], [2.804, 2.816, 5.4], [7.881, 3.848, 8.596], [5.399, 0.135, 10.671], [1.298, 9.544, 13.945], [1.689, 9.894, 7.411], [1.978, 3.761, 7.677], [0.6, 6.194, 12.594], [7.249, 6.485, 11.021], [3.549, 8.567, 6.131], [7.71, 10.076, 8.067], [5.756, 2.126, 19.74], [1.579, 5.869, 11.393], [2.926, 2.761, 8.546], [8.186, 3.61, 5.381], [1.425, 3.113, 6.292], [5.842, 8.291, 9.705], [7.011, 7.749, 17.755], [8.39, 2.447, 14.704], [7.154, 8.103, 10.681], [0.244, 0.304, 13.787], [6.83, 8.878, 12.081], [2.167, 8.61, 11.01], [9.304, 6.249, 5.638], [7.235, 2.443, 6.056], [7.643, 9.903, 6.457], [7.726, 0.898, 5.765], [8.966, 3.344, 9.685], [2.394, 4.53, 11.693], [0.268, 4.088, 5.721], [0.856, 7.983, 5.823], [8.727, 5.113, 24.557], [7.901, 5.028, 19.231], [2.182, 3.36, 24.181], [2.816, 7.492, 14.292], [8.724, 1.614, 24.553], [0.711, 10.362, 22.796], [10.097, 8.611, 23.082], [8.73, 10.425, 18.199], [5.444, 7.376, 15.062], [0.709, 3.363, 22.794], [3.423, 6.887, 20.54], [4.852, 8.339, 20.921], [9.849, 5.119, 21.008], [3.434, 10.368, 22.598], [2.049, 8.304, 20.759], [2.183, 10.361, 24.183], [2.183, 6.86, 24.177], [7.434, 6.861, 24.185], [10.118, 3.275, 18.718], [2.326, 10.202, 20.613], [4.849, 8.613, 23.079], [9.089, 10.355, 20.367], [3.477, 8.613, 24.549], [1.034, 6.23, 14.561], [6.466, 4.478, 17.813], [3.637, 8.564, 16.749], [7.43, 3.36, 24.182], [5.447, 0.548, 15.809], [8.896, 3.462, 20.4], [1.583, 5.582, 18.378], [1.034, 1.612, 24.609], [3.337, 6.567, 18.479], [3.477, 5.11, 24.547], [10.097, 1.611, 23.082], [5.665, 9.52, 19.559], [6.286, 8.615, 24.61], [5.959, 3.36, 22.791], [3.903, 5.258, 14.248], [0.761, 1.801, 16.11], [7.425, 7.794, 19.331], [3.362, 3.636, 20.403], [3.436, 6.863, 22.593], [3.671, 10.127, 19.211], [5.962, 6.863, 22.795], [4.844, 1.61, 23.082], [1.036, 5.114, 24.607], [0.811, 4.107, 14.562], [8.685, 10.362, 22.598], [7.432, 10.361, 24.181], [10.095, 5.112, 23.082], [8.727, 8.611, 24.555], [4.037, 6.563, 16.36], [1.036, 8.609, 24.608], [9.048, 6.743, 20.154], [7.048, 0.746, 17.012], [10.418, 6.664, 18.714], [3.374, 2.507, 15.399], [2.479, 10.351, 14.772], [2.347, 3.668, 18.418], [8.684, 6.861, 22.599], [0.712, 6.861, 22.788], [6.285, 5.111, 24.606], [4.719, 1.782, 20.923], [2.09, 1.931, 20.373], [4.848, 5.111, 23.077], [6.283, 1.611, 24.608], [3.43, 3.357, 22.594], [3.476, 1.613, 24.557], [4.589, 5.175, 20.99], [8.681, 3.365, 22.597], [9.688, 8.541, 20.913], [5.963, 10.362, 22.789], [7.284, 2.647, 17.325], [5.751, 0.951, 18.606], [9.768, 1.664, 20.95], [1.593, 2.256, 14.355], [8.622, 0.827, 13.55], [6.263, 9.194, 17.611], [8.337, 7.743, 16.806], [2.091, 5.27, 20.371], [4.557, 7.385, 13.308], [4.911, 3.59, 14.638], [5.944, 6.563, 17.572], [9.235, 4.057, 15.914], [1.129, 1.944, 18.498], [9.733, 5.932, 15.33], [2.008, 5.954, 16.392], [9.704, 9.206, 16.777], [7.218, 2.504, 20.19], [4.794, 4.568, 16.554], [6.534, 0.902, 12.958], [4.133, 2.884, 12.638], [7.136, 10.32, 20.441], [7.415, 4.846, 16.023], [3.636, 10.49, 16.534], [5.047, 3.432, 19.044]]}, "run_times": ["melt and quench of 2 cells with the learned potential PET-MAD, 64 runs (168 atoms): 2,073 to 5,626 s each on 4 vCPUs (AMD EPYC, Intel Xeon).", "r²SCAN relaxation, 128 runs (168 atoms): 518 to 2,267 s each on 16 vCPUs (AMD EPYC, Intel Xeon).", "HSE06 single point, 4 runs (168 atoms): 678 to 897 s each on 16 vCPUs (AMD EPYC)."]}